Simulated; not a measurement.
{"formula": "GaSiAsS", "space_group": "P3m1", "property": "band gap", "method": {"name": "HSE06, without phonons or spin–orbit coupling, but for the values that name the coupling", "program": "dft", "known_error": "In our tests on 150 semiconductors to which it gave 1 to 4 eV, HSE06 missed the measured gap by 0.3 eV on average, and was up to about 1 eV too narrow in ionic ones."}, "values": {"band_gap_eV": 1.78, "gap_type": "indirect", "valence_top_at": "A", "conduction_bottom_at": "L", "least_direct_gap_eV": 2.13, "least_direct_gap_at": "A", "band_gap_with_spin_orbit_eV": 1.77}, "structure": {"cell": {"a": 3.645, "c": 7.796}, "sites": [["Ga", "1a", 0, 0, 0], ["Si", "1a", 0, 0, 0.306], ["As", "1b", "1/3", "2/3", 0.4453], ["S", "1c", "2/3", "1/3", 0.8679]], "relaxed_in": "r²SCAN+rVV10", "starting_structure": "a calculated one from the Alexandria database"}, "ground_state": {"method": "r²SCAN+rVV10", "program": "dft", "energy_above_hull_meV_per_atom": 82, "band_gap_eV": 1.33, "magnetic_order": "none"}, "notes_on_the_results": {"notes": ["The gap with spin–orbit coupling is HSE06's, less the 0.01 eV that the coupling takes from the gap in r²SCAN on this structure."]}, "run_times": {"this_property": ["HSE06 single point with band energies (4 atoms, 243 k-points, bands at 4 k-points): 19 s on 16 vCPUs (AMD EPYC).", "r²SCAN single point, 2 runs (4 atoms): 5 s (144 k-points) and 7 s (500 k-points) on 4 vCPUs (AMD EPYC).", "r²SCAN single point with band energies, 2 runs (4 atoms, 144 k-points): 5 s (bands at 19 k-points) and 8 s (bands at 71 k-points) on 4 vCPUs (AMD EPYC).", "r²SCAN+SOC single point with band energies (4 atoms, 144 k-points, with a search for the band edges over many further k-points): 9 s on 16 vCPUs (AMD EPYC).", "Together these used 9.1 vCPU-minutes.", "Of these, the runs added for a study of the band edges with spin–orbit coupling (methods run: r²SCAN, r²SCAN+SOC) used 4.1 vCPU-minutes.", "A calculation may also rest on runs that weren't added for it."]}}